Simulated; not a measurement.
{"formula": "C8H6Br2CuN2", "space_group": "C2/m", "property": "relaxed structure and formation energy", "method": {"name": "r²SCAN+rVV10", "program": "dft", "known_error": "On molecular and organic crystals with hydrogen in our tests, none with a Hubbard U, it put 14 formation energies 0.1 eV per atom below their measured enthalpies, and made volumes 5% too small, on average. Its competing phases and elements may have used one too. Put on one zero, their energies agreed within 0.13 meV per atom in nine of ten, but about one magnetic run in fifty ended in another state."}, "notes": ["The hull is built from a list of measured and predicted phases of these elements, in the same method. Most of those were relaxed by a learned potential and then loosely by DFT, which in a few left the potential's cell as it was.", "In our tests the cohesive energies of 22 transition metals missed by 0.4 eV per atom on average, and a compound carries its elements' errors in proportion.", "The formation energy leaves out zero-point energy, which matters with so much hydrogen.", "An organic compound can lie far above the hull and still keep, since its bonds change only over high barriers.", "The groups are judged by their atoms' distances, and leave out bonds to metals.", "A label such as C1 counts that element's sites, in the structure's order.", "The formation energy is relative to fcc Cu, graphite, N₂ molecules, H₂ molecules and solid Br₂.", "Our list of phases has no other structure of this formula, so none was compared.", "r²SCAN binds monovalent Cu in halides too weakly against divalent Cu and the metal, by 0.3 to 0.5 eV for each Cu atom in our tests against measurement. So it makes the real CuCl, CuBr and CuI unstable, and halides with less Cu too stable.", "Its gap is called direct or indirect in the zone of the magnetic cell, which is twice as large as the crystal's primitive cell and folds its bands.", "Without a U, the gap in r²SCAN+rVV10 of a compound with moments on an open d shell can be several times too narrow.", "r²SCAN+rVV10 can choose the wrong magnetic order, or give one to a crystal that really has none."], "structure": {"cell": {"a": 12.794, "b": 6.91, "c": 10.337, "beta": 107.45}, "sites": [["Cu", "4i", 0.0418, 0, 0.3399], ["C", "8j", 0.023, 0.3962, 0.7797], ["C", "8j", 0.0862, 0.2977, 0.8954], ["C", "8j", 0.1044, 0.3982, 0.4304], ["C", "8j", 0.1461, 0.3984, 0.0074], ["N", "8j", 0.0402, 0.2966, 0.3301], ["H", "8j", 0.0846, 0.1412, 0.8956], ["H", "8j", 0.1568, 0.3217, 0.5171], ["H", "8j", 0.1923, 0.3206, 0.0974], ["Br", "4i", 0.1412, 0, 0.6323], ["Br", "4i", 0.1923, 0, 0.2482]], "relaxed_in": "r²SCAN+rVV10", "before_relaxation": {"source": "a measured one from the Crystallography Open Database", "space_group": "C2/m", "cell": {"a": 13.102, "b": 6.953, "c": 10.324, "beta": 107.55}, "sites": [["Cu", "4i", 0.0414, 0, 0.3393], ["C", "8j", 0.0246, 0.3981, 0.7822], ["C", "8j", 0.0861, 0.2967, 0.8962], ["C", "8j", 0.1022, 0.4021, 0.4293], ["C", "8j", 0.1463, 0.395, 0.0076], ["N", "8j", 0.0398, 0.3003, 0.3301], ["H", "8j", 0.0859, 0.16, 0.8961], ["H", "8j", 0.1495, 0.3366, 0.5044], ["H", "8j", 0.1882, 0.3267, 0.0851], ["Br", "4i", 0.1365, 0, 0.6317], ["Br", "4i", 0.1901, 0, 0.2527]]}}, "values": {"formation_energy_eV_per_atom": -0.056, "energy_above_hull_meV_per_atom": 248, "cohesive_energy_eV_per_atom": 4.92, "band_gap_eV": 1.21, "gap_is_direct": false, "least_direct_gap_eV": 1.24, "density_g_per_cm3": 2.69, "volume_Å3_per_atom": 11.47, "magnetic_order": "antiferromagnetic", "kind_of_order_is_decided_in_this_method": true, "net_moment_μB_per_formula_unit": 0.0, "covalent_groups_of_non_metals_per_formula_unit": {"C8H6N2": 1}, "dimensions_of_bonding": 1, "is_polar": false, "nearest_neighbours_Å": {"C–H": 1.08, "C–N": 1.32, "Cu–N": 2.05, "Cu–Br": 2.39}, "neighbours": {"Cu": "2 N at 2.05 Å (175° apart) and 3 Br (1 at 2.39, 1 at 2.44 and 1 at 2.91 Å) [CuN₂Br₃ square pyramid]", "C1": "1 N at 1.37 Å and 2 C at 1.40 and 1.43 Å", "C2 and C4": "1 H at 1.08 Å and 2 C at 1.37 to 1.40 Å (C–C–C 120°)", "C3": "1 H at 1.08 Å, 1 N at 1.32 Å and 1 C at 1.41 Å (N–C–C 122°)", "N": "2 C at 1.32 and 1.37 Å (117° apart) and 1 Cu at 2.05 Å", "H1, H2 and H3": "1 C at 1.08 Å", "Br1": "2 Cu at 2.44 and 2.91 Å (89° apart)", "Br2": "1 Cu at 2.39 Å"}, "shortest_distances_of_other_pairs_Å": {"Cu–C": 2.94, "Cu–Cu": 3.77}, "lowest_mixture_of_other_formulas": [{"formula": "NH4Br", "space_group": "P-43m", "share_of_atoms": 0.474, "formation_energy_eV_per_atom": -0.6, "structure_is_from": "the Materials Project"}, {"formula": "C", "share_of_atoms": 0.421}, {"formula": "Cu3Br4", "space_group": "P-43m", "share_of_atoms": 0.046, "formation_energy_eV_per_atom": -0.405, "structure_is_from": "OQMD"}, {"formula": "Cu", "share_of_atoms": 0.033}, {"formula": "N2", "space_group": "P4_2/mnm", "share_of_atoms": 0.026, "formation_energy_eV_per_atom": -0.047, "structure_is_from": "the Materials Project"}], "energy_above_that_mixture_meV_per_atom": 248}, "measured": ["Measured at 138 K: a = 13.102 Å, b = 6.953 Å, c = 10.324 Å and β = 107.55° (Inorganic Chemistry, 2012; COD 4329380). The relaxed volume is 2.8% smaller. In the measured cell, the relaxed fractional coordinates put every atom but H within 0.07 Å of its measured place, and every H within 0.18 Å. A measured place of H is often rough, above all where it was found with X-rays, which hardly see H and put it too near the atom that it is bonded to.", "Measured: volume 11.80 Å³/atom (138 K, diffraction)."], "notes_on_the_results": {"notes": ["DFT reaches this structure both by itself and after a learned potential has taken the relaxation's first steps. No distortion of lower symmetry was looked for, except any that an order of spins or orbitals brings, so the crystal may be unstable against one.", "Through its 2 N and 3 Br, Cu shares an edge with 1 Cu. That count leaves out C.", "The strongest bonds, judged by their lengths, form chains, and the shortest contact between those is H–H at 2.70 Å. Between atoms other than H it is C–C at 3.40 Å."]}, "run_times": {"relaxation_and_ground_state": ["The learned potential PET-MAD, first guess at the structure, which DFT may not use (38 atoms): 19 s on 4 vCPUs (Intel Xeon).", "r²SCAN+rVV10 single point, 19 runs: from 9 s (38 atoms, 30 k-points, light settings) to 31 s (38 atoms, 120 k-points, spin-polarised) on 16 vCPUs (AMD EPYC), summing to 5.5 min.", "r²SCAN+rVV10 relaxation, 7 runs (spin-polarised): from 19 s (38 atoms, 64 k-points, 2 steps) to 75 s (76 atoms, 60 k-points, 3 steps) on 16 vCPUs (AMD EPYC), summing to 5.4 min.", "r²SCAN+rVV10 single point with band energies, 3 runs (76 atoms, 60 k-points, spin-polarised): from 86 s (bands at 30 k-points) to 2.3 min (bands at 75 k-points) on 16 vCPUs (AMD EPYC), summing to 5.8 min.", "Together these used 4.5 vCPU-hours."]}}